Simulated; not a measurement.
{"formula": "InAs", "space_group": "F-43m", "property": "sound speeds, the Debye temperature, and rough estimates of the thermal conductivity", "method": {"name": "Christoffel's equation for sound, starting from the crystal as relaxed in AM05", "program": "VASP 6.6.1", "run_in": "AM05", "by_quantity": ["Debye temperature, longitudinal speed of sound, transverse speed of sound: AM05, from the elastic constants"], "in_general": "The elastic constants, from strained cells in the ground state's own method, give the speeds and the Debye temperature. Cahill's model gives the conductivity of a glass, and Slack's formula a rough one for the crystal, with no scattering calculated and the anharmonicity guessed from Poisson's ratio. In our test on 51 measured crystals, with r²SCAN's elastic constants, Slack's was typically off by a factor of 2.6, either way. The ground state's own program gives the stresses. Our own scripts fit the elastic constants to them, and apply the published formulas."}, "structure": {"cell": {"a": 6.1}, "sites": [["In", "4a", 0, 0, 0], ["As", "4c", 0.25, 0.25, 0.25]], "relaxed_in": "AM05", "starting_structure": "a measured one from the Crystallography Open Database"}, "values": {"longitudinal_sound_speed_of_a_polycrystal_in_km/s": 4.02, "shear_sound_speed_of_a_polycrystal_in_km/s": 2.22, "Debye_mean_of_the_sound_speeds_in_km/s": 2.45, "highest_sound_speed_in_any_direction_in_km/s": 4.28, "lowest_sound_speed_in_any_direction_in_km/s": 1.8, "acoustic_impedance_of_a_polycrystal_in_MRayl": 22.3, "Debye_temperature_from_the_elastic_constants_in_K": 239, "least_lattice_thermal_conductivity_at_300_K_by_Cahill's_model_in_W/(m_K)": 0.48, "lattice_thermal_conductivity_at_300_K_by_Slack's_formula_in_W/(m_K)": null}, "notes_on_the_results": {"notes": ["Sound, from the elastic constants by VASP's AM05: in a polycrystal 4.02 km/s lengthwise and 2.22 in shear, from a bulk modulus of 53.4 GPa, a shear modulus of 27.3 GPa and a density of 5.55 g/cm³. Its acoustic impedance is 22.3 MRayl.", "The three waves' speeds in km/s are 3.73, 2.55 and 2.55 along a. Over all directions they range from 1.80 to 4.28.", "Debye temperature: 239 K, from a mean speed of 2.45 km/s, which is over the single crystal's directions and weights the slowest waves most.", "Cahill's model gives 0.48 W/(m K) at 300 K for the conductivity that its lattice would have as a glass, which is roughly the least that it could have.", "In AM05 it is a metal, whose electrons carry and scatter heat, so Slack's estimate is left out."]}, "run_times": {"this_calculation": ["The learned potential PET-OMat, finite-difference Hessian to precondition DFT's relaxation, 2 runs (2 atoms): 13 s each on 4 vCPUs (AMD EPYC).", "VASP, AM05 relaxation in a fixed cell for the elastic constants, 2 runs (2 atoms, 19×19×19 k-mesh, 3 steps): 3.9 to 5.2 min each on 16 vCPUs (AMD EPYC).", "Together these used 2.5 vCPU-hours."]}}